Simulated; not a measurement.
{"formula": "RuPt7", "space_group": "Fm-3m", "property": "plasma frequency and Fermi velocity", "method": {"name": "r²SCAN", "program": "The DFT code and BoltzTraP2 26.3.1", "known_error": "In our tests on 28 metals, its plasma frequencies missed the measured ones by 13% in the median and were mostly too high, most of all in the magnets Fe and FeSn, at 1.7 and 2.6 times the measured."}, "notes": ["BoltzTraP2 interpolated the bands from 3600 irreducible k-points. The sums over the Fermi surface are at 300 K, without spin–orbit coupling, averaged over magnetic domains. The plasma frequency is Drude's, unscreened. All electrons are taken to have one mean free path λ, which isn't calculated. Correlations that make electrons heavier are left out.", "These are the figures of the magnetic order that is given, and can change much with that order.", "The remaining notes are on the crystal's structure and ground state.", "The magnetic orders were compared without spin–orbit coupling, which is strong on Ru, and can change which is lowest.", "r²SCAN can give a metal moments that are too large, or that the real one lacks, and can choose the wrong order."], "caution": "The crystal's structure or ground state is in some doubt; see the notes after the results.", "values": {"plasma_frequency_eV": 4.76, "rms_fermi_velocity_1e5_m_per_s": 2.95, "resistivity_times_mean_free_path_1e-16_ohm_m2": 7.16}, "structure": {"cell": {"a": 7.86}, "sites": [["Ru", "4a", 0, 0, 0], ["Pt", "4b", 0.5, 0.5, 0.5], ["Pt", "24d", 0, 0.25, 0.25]], "relaxed_in": "r²SCAN", "starting_structure": "a calculated one from the Alexandria database"}, "ground_state": {"method": "r²SCAN", "program": "dft", "energy_above_hull_meV_per_atom": 35, "magnetic_order": "antiferromagnetic"}, "notes_on_the_results": {"notes": ["On their own k-mesh, these sums have 1.51 states per eV and atom at the Fermi level.", "The remaining notes are on the crystal's structure and ground state.", "In its magnetic order, a distortion strains the crystal by up to 0.3%, which is averaged out in the structure that is given."]}, "run_times": {"this_property": ["r²SCAN single point with band energies, 33 runs (16 atoms, 392 k-points, spin-polarised): from 23 s (bands at 40 k-points) to 3.7 min (bands at 277 k-points) on 16 vCPUs, summing to 41 min.", "BoltzTraP2, band interpolation and Boltzmann transport, 5 runs (16 atoms, 42 bands): from 4 s (40 irreducible k-points) to 29 s (1,404 irreducible k-points) on 4 vCPUs (AMD EPYC), summing to 57 s.", "BoltzTraP2, band interpolation and Boltzmann transport (16 atoms, 42 bands, 3,600 irreducible k-points): 95 s on 32 vCPUs (AMD EPYC).", "Together these used 12 vCPU-hours."]}}